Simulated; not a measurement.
{"formula": "NdAlO3", "space_group": "R-3c", "property": "the electronic and static permittivities, Born charges and optical vibrations at Γ", "method": {"name": "a repeat of the dielectric response, starting from the crystal as relaxed in r²SCAN", "program": "VASP 6.6.1", "run_in": "r²SCAN", "the_first_calculation_was_run_in": "r²SCAN", "as_run": ["VASP calculated the response to a field from finite fields, and the vibrations at Γ from displacements in r²SCAN, for the crystal as our DFT code relaxed it."], "by_quantity": ["birefringence: r²SCAN, of the electrons alone, at long wavelengths; in size", "refractive index: r²SCAN, of the electrons alone, at long wavelengths"], "the_first_calculation_in_general": "Perturbation theory gives the electronic permittivity and, except in most magnets, the Born charges. Where it can't take the ground state's functional, another stands in. Harmonic vibrations give the ions' part. Against measurements, r²SCAN's electronic permittivity was typically 5% off (HSE06's 2%), at worst 31% high or 66% low, and the top frequency 3%. Across 120 crystals, r²SCAN's static permittivity was typically 4% off below 20, and 21% above. Our DFT code gives the electrons' response and force constants. A repeat uses VASP. Our own scripts take slopes where runs give only forces or Berry phases, impose symmetry and sum rules, find the modes, and apply Gonze and Lee's formulas.", "caveats": ["VASP's response to a field is on a fixed k-mesh, and unlike our DFT code's has no test of its own error.", "Our PAW files hold the 4f electrons of Nd in the core, as those of a trivalent ion, so its 4f moments and levels are left out unless a method treats that shell by name."]}, "notes": ["VASP calculated the response to a field from finite fields, and the vibrations at Γ from displacements in r²SCAN, for the crystal as our DFT code relaxed it.", "VASP's response to a field is on a fixed k-mesh, and unlike our DFT code's has no test of its own error. We set its finite fields up to 2.5 times as strong as those from which VASP warns of tunnelling.", "The f projector that our DFT code uses for Nd was set by agreement with VASP, so the two codes aren't wholly independent here."], "values": {"electronic_permittivity": 4.23, "static_permittivity": 23.6, "refractive_index": 2.056, "birefringence": 0.027, "lowest_optical_vibration_at_Γ_in_cm⁻¹": 53, "highest_vibration_at_Γ_without_the_longitudinal_shift_in_cm⁻¹": 775, "highest_vibration_at_Γ_with_the_longitudinal_shift_in_cm⁻¹": 775}, "structure": {"cell": {"a": 5.335, "c": 12.915}, "sites": [["Nd", "6a", 0, 0, 0.25], ["Al", "6b", 0, 0, 0], ["O", "18e", 0.4515, 0, 0.25]], "relaxed_in": "r²SCAN", "starting_structure": "a calculated one from the Materials Project"}, "notes_on_the_results": {"notes": ["Electronic permittivity ε∞, with the ions held: 4.27 in the plane of a and b and 4.15 along c, with a mean of 4.23. Well below the gap and above the vibrations, the mean gives a refractive index of 2.056, and the birefringence is 0.027, with the lower index for a field along c.", "Born charges in e, as means over directions: Nd +4.22, Al +2.94, O −2.39.", "Static permittivity, with the ions free and the cell held: 20.1 in the plane of a and b and 30.5 along c, with a mean of 23.6. Of the 19.4 that the ions add to the mean, 7.50 comes from the vibration at 150 cm⁻¹ (kinetic energy 55% O, 33% Nd and 12% Al), 7.31 from that at 199 cm⁻¹ (53% O, 31% Nd and 15% Al) and 2.99 from that at 440 cm⁻¹ (61% Al and 38% O). The polar vibrations' mean frequency, weighted by what each adds and taken over inverse squares, is 189 cm⁻¹.", "Optical vibrations at Γ, without the longitudinal shift, run from 53 to 775 cm⁻¹, and number 27. The lowest one's kinetic energy is 84% O and 16% Nd, and the highest one's 100% O. With the field that a long polar wave brings, the polar vibrations reach 754 cm⁻¹ at most, so the highest frequency is still the 775 of one that isn't polar."]}, "run_times": {"this_calculation": ["VASP, r²SCAN finite-field permittivity and Born charges with their ground state (10 atoms, 4×4×4 k-mesh): 27 min on 16 vCPUs (AMD EPYC).", "VASP, r²SCAN forces in one displaced cell for Γ phonons, 5 runs (10 atoms, 108 k-points): 52 to 79 s each on 16 vCPUs, summing to 5.1 min.", "Together these used 8.7 vCPU-hours."]}}